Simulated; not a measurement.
{"formula": "FeF2", "space_group": "P4_2/mnm", "property": "orbital make-up of the electronic states", "method": {"name": "r²SCAN+U (U = 2.5 eV on Fe), with Löwdin's projections of the states", "program": "our DFT code", "known_error": "In our tests on eleven compounds of Cr to Ni, VASP's U, which acts on other orbitals than our DFT code's, gave the d states 1 to 9 points more of the valence edge, in one made the lowest empty state another band's, and moved the d states' centre up by up to 0.4 eV and the anion's p down by up to 0.6 in the five where those were compared, while another choice of orbitals often changes a share by 10 to 60% of itself."}, "notes": ["Our DFT code projects the states on free atoms' orbitals, made orthogonal by Löwdin's method, and our own script averages over energy, so counts and shares are approximate.", "A shell's centre is the mean energy of the middle 80% of its filled states, over all its element's atoms, and its marks are the means around their 10% and 90% points. Its count includes its share of the bonds, so a formally empty shell has one too.", "What a shell has below the lowest energy that is counted, as in the 2s bands of N, O and F, is left out, so its count can be short.", "Energies are from the valence-band top, and states are counted down to −12 eV. A shell may have gaps between its marks, so its centre is a mean and needn't be a level. Weight in a distant band can pull a mark far out, and the centre too.", "The U lowers the filled states of the shell that it acts on and raises the empty ones, so these figures depend on its size.", "The shares of the highest filled and the lowest empty state are means over any states that are degenerate with them. Those within 0.3 eV can differ, since a flatter band nearby can outweigh that state.", "The remaining notes are on the crystal's structure and ground state.", "In our tests on five chlorides and bromides, the gap in r²SCAN with a U was up to 1.5 eV too narrow. We have tested no fluoride, whose gap may be several eV too narrow.", "r²SCAN+U can choose the wrong magnetic order, or give one to a crystal that really has none."], "caution": "Some of these results are doubtful; see the notes after them.", "structure": {"cell": {"a": 4.705, "c": 3.322}, "sites": [["Fe", "2a", 0, 0, 0], ["F", "4f", 0.3006, 0.3006, 0]], "relaxed_in": "r²SCAN+U (U = 2.5 eV on Fe)", "starting_structure": "a measured one from the Crystallography Open Database"}, "values": {"filled_shells": {"Fe 3d": {"electrons_per_atom": 6.1, "centre_eV": -3.24, "lower_mark_eV": -6.6, "upper_mark_eV": -0.3}, "F 2p": {"electrons_per_atom": 5.7, "centre_eV": -5.42, "lower_mark_eV": -7.0, "upper_mark_eV": -3.3}}, "shares_within_0.3_eV_of_the_valence_band_top_percent": {"Fe 3d": 95, "F 2p": 4, "the rest": 1}, "shares_within_0.3_eV_of_the_conduction_band_bottom_percent": {"Fe 3d": 4, "F 2p": 2, "the rest": 94}, "shares_of_the_highest_filled_state_percent": {"Fe 3d": 95, "F 2p": 5}, "shares_of_the_lowest_empty_state_percent": {"Fe 3d": 3, "F 2p": 1, "the rest": 96}}, "ground_state": {"method": "r²SCAN+U", "program": "our DFT code", "energy_above_hull_meV_per_atom": 0, "magnetic_order": "antiferromagnetic"}, "notes_on_the_results": {"notes": ["The rest of the states lies in shells that aren't named, such as most elements' outer s, or in no orbital, as between the atoms. At the conduction-band bottom it is so large that the named shells are a poor description. Most metals' empty p shells aren't projected on, so their neighbours' counts and shares take in part of that weight.", "The remaining notes are on the crystal's structure and ground state.", "Only estimates put some other structures of this formula higher, so one may still be lower. They rest partly on a stored DFT result in our DFT code's r²SCAN+U+rVV10, shifted by a fit to the scale of our DFT code's r²SCAN+U, and partly on a structure that a learned potential relaxed, and DFT didn't.", "The electrons with a U may settle in several states, and this is the lowest that a search found in this cell."]}, "run_times": {"this_property": ["Our DFT code, r²SCAN+U single point with density of states (6 atoms, 288 k-points, 2,448-point k-mesh for the density of states, spin-polarised): 11 s on 16 vCPUs (AMD EPYC)."]}}